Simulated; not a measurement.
{"formula": "C4H5AgN4S2", "space_group": "P-1", "property": "spin–orbit splittings at the band edges", "method": {"name": "r²SCAN with spin–orbit coupling", "program": "dft", "known_error": "In our tests on 11 semiconductors with no atom heavier than tellurium, r²SCAN's split-off energies were typically 5% under the measured ones (in Carrier and Wei, arXiv:cond-mat/0403409), while its gaps are usually too narrow, and its spin splittings have had only one test against measurement (Sakano et al., arXiv:1205.3005)."}, "notes": ["The bands, and so the gap, were made self-consistent with spin–orbit coupling, with no atom moved.", "The crystal has an inversion, which with time reversal keeps every level twofold, so no band's spins are split.", "Coordinates of k are in the reciprocal axes of the conventional cell.", "The remaining notes are on the crystal's structure and ground state.", "r²SCAN+rVV10 puts Cu's and Ag's filled d levels too high, so such a compound's gap is typically 0.6 to 1.1 eV too narrow, and can close."], "caution": "The crystal's structure or ground state is in some doubt; see the notes after the results.", "values": {"r²SCAN_gap_without_the_coupling_eV": 3.3, "r²SCAN_gap_with_the_coupling_eV": 3.29, "valence_top_at": "near k = (0.5, 0.46, −0.17)", "conduction_bottom_at": "near k = (0.54, 0.29, −0.33)", "valence_spin_splitting_meV": 0, "valence_spin_splitting_coefficient_α_eV_Å": 0, "conduction_spin_splitting_meV": 0, "conduction_spin_splitting_coefficient_α_eV_Å": 0}, "structure": {"cell": {"a": 7.574, "b": 7.357, "c": 7.813, "alpha": 80.87, "beta": 83.92, "gamma": 65.53}, "sites": [["Ag", "2i", 0.0693, 0.4032, 0.3428], ["C", "2i", 0.1867, 0.7992, 0.3857], ["C", "2i", 0.2102, 0.9771, 0.0893], ["C", "2i", 0.2555, 0.4715, 0.9644], ["C", "2i", 0.4505, 0.8555, 0.3256], ["N", "2i", 0.1803, 0.549, 0.8321], ["N", "2i", 0.2805, 0.8819, 0.2602], ["N", "2i", 0.3077, 0.7244, 0.5165], ["N", "2i", 0.471, 0.7597, 0.4823], ["H", "2i", 0.0683, 0.1005, 0.1019], ["H", "2i", 0.2024, 0.8659, 0.0169], ["H", "2i", 0.2807, 0.6555, 0.6354], ["H", "2i", 0.3118, 1.0373, 0.0235], ["H", "2i", 0.4468, 0.0903, 0.7445], ["S", "2i", 0.0369, 0.199, 0.626], ["S", "2i", 0.3646, 0.3664, 0.1462]], "relaxed_in": "r²SCAN+rVV10", "starting_structure": "a measured one from the Crystallography Open Database"}, "ground_state": {"method": "r²SCAN+rVV10", "program": "dft", "energy_above_hull_meV_per_atom": 205, "magnetic_order": "none"}, "notes_on_the_results": {"notes": ["Without the coupling, neither edge is a threefold level that lies clear of the other bands, so no split-off energy is given.", "The remaining notes are on the crystal's structure and ground state.", "The crystal's relaxation moved far from the starting structure.", "Its volume ends 8% smaller and its cell's c ends 7% shorter than in the measured structure from which it began. The calculation leaves out thermal and zero-point expansion."]}, "run_times": {"this_property": ["r²SCAN single point, 2 runs (32 atoms): 6 s (3×3×3 k-mesh) and 14 s (120 k-points) on 16 vCPUs (AMD EPYC).", "r²SCAN single point with band energies, 3 runs (32 atoms, 3×3×3 k-mesh): from 9 s (bands at 30 k-points) to 18 s (bands at 126 k-points) on 16 vCPUs (AMD EPYC), summing to 41 s.", "r²SCAN+SOC single point with band energies (32 atoms, 3×3×3 k-mesh, with a search for the band edges over many further k-points): 17 s on 16 vCPUs (AMD EPYC).", "Together these used 21 vCPU-minutes."]}}